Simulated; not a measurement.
{"formula": "YbSiO2(OH)2", "space_group": "P2_1/c", "property": "Bader charges", "method": {"name": "r²SCAN+rVV10, with Bader's analysis of the density", "program": "our DFT code", "known_error": "In our tests on over 100 crystals, our DFT code's and VASP's mean charges of an element differed by 0.01 e in the median, and by about 0.3 e at most, in perchlorates, where our DFT code's match a calculation with all the electrons."}, "notes": ["Sites are numbered by element in the order of the structure's list, and are given only where an element's atoms differ by 0.05 e or more.", "A Bader charge is not an oxidation state: in a salt it's usually smaller, and in an alloy it also counts how the atoms share the space.", "Our own script averages the atoms' charges, and gives any maximum of the density on a bond between two like atoms of a non-metal or metalloid to those atoms.", "The values leave out spin–orbit coupling.", "The remaining notes are on the crystal's structure and ground state.", "r²SCAN binds trivalent Yb too weakly, by about 0.6 eV for each Yb atom beyond its usual error, and divalent YbCl₂ by 0.4, in our tests against measurement.", "r²SCAN puts ytterbium's filled 4f states too high, so the real gap may be much wider than r²SCAN's."], "values": {"mean_charges_e": {"Yb": 1.67, "H": 0.67, "Si": 3.3, "O": -1.57}, "charges_of_unlike_sites_e": {"O1": -1.61, "O2": -1.6, "O3": -1.55, "O4": -1.54}, "mean_basin_volumes_Å3": {"Yb": 15.4, "H": 1.3, "Si": 2.9, "O": 16.2}}, "structure": {"cell": {"a": 5.025, "b": 5.925, "c": 11.631, "beta": 98.56}, "sites": [["Yb", "4e", 0.0622, 0.1668, 0.3619], ["H", "4e", 0.3882, 0.7278, 0.4666], ["H", "4e", 0.4907, 0.0755, 0.7553], ["Si", "4e", 0.214, 0.2033, 0.1178], ["O", "4e", 0.0749, 0.718, 0.9479], ["O", "4e", 0.2229, 0.5285, 0.6908], ["O", "4e", 0.2932, 0.0977, 0.7197], ["O", "4e", 0.4094, 0.2258, 0.0172]], "relaxed_in": "r²SCAN+rVV10", "starting_structure": "a calculated one from the Open Quantum Materials Database"}, "ground_state": {"method": "r²SCAN+rVV10", "program": "our DFT code", "energy_above_hull_meV_per_atom": 136, "magnetic_order": "none"}, "notes_on_the_results": {"notes": ["The remaining notes are on the crystal's structure and ground state.", "Spin–orbit coupling takes the ground state's density of states at the Fermi level from 0.00 to 3.28 per eV per atom."]}, "run_times": {"this_property": ["Our DFT code, r²SCAN+rVV10 single point with Bader charges (32 atoms, 280 k-points): 45 s on 16 vCPUs (Intel Xeon)."]}}